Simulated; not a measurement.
{"formula": "HgZn2Te3", "space_group": "Cc", "property": "dielectric response", "method": {"name": "r²SCAN perturbation theory for the field, and r²SCAN+rVV10 finite displacements for the vibrations, at 0 K", "program": "dft", "known_error": "In our tests against measurements, in r²SCAN, electronic permittivities of main-group and closed-shell compounds were typically 4% too high (65 crystals), and static ones under 20 were 4% off (85, mostly measured at room temperature)."}, "notes": ["In our tests on crystals that have gaps under 1.5 eV and no Pb or Bi, the electronic permittivity was up to 40% off.", "The indices and the reflectance, at normal incidence, hold well below the gap and above the vibrations, and the polarisability is by Clausius and Mossotti's relation. A single permittivity is a mean over directions, and the single index and the reflectance follow from the mean electronic permittivity. The principal indices are listed lowest first, and the birefringence is their spread.", "Tensors have x along a and y in the plane of a and b, and a Born tensor is that of the atom at its site's listed position, with a row for each direction of the field. An element's sites are numbered in the structure's order.", "The listed frequencies are harmonic, at Γ and transverse, with each degenerate set given once. Stability away from Γ wasn't calculated.", "The static permittivity is for a cell that keeps its shape, so it leaves out any part from a piezoelectric strain.", "The values leave out spin–orbit coupling.", "The remaining notes are on the crystal's structure and ground state.", "Without spin–orbit coupling, a narrow gap in r²SCAN+rVV10 of a compound of Sb, Te, Hg or Tl can be too wide as well as too narrow.", "With spin–orbit coupling a gap in r²SCAN+rVV10 is usually too narrow, so it needn't be nearer the real one than the gap without."], "caution": "Some of these results are doubtful; see the notes after them.", "values": {"static_permittivity": 13.4, "electronic_permittivity": 9.3, "ionic_permittivity": 4.13, "refractive_index": 3.05, "principal_refractive_indices": [3.031, 3.05, 3.069], "birefringence": 0.038, "reflectance_below_the_gap": 0.256, "electronic_polarisability_Å3_per_formula_unit": 31.7, "static_permittivity_tensor": [[13.4, 0, -0.1], [0, 13.4, 0], [-0.1, 0, 13.6]], "electronic_permittivity_tensor": [[9.34, 0, 0.11], [0, 9.3, 0], [0.11, 0, 9.27]], "born_charges_e": [{"site": "Hg", "mean": 2.66, "tensor": [[2.65, -0.01, 0.04], [-0.02, 2.66, -0.13], [0.01, 0.14, 2.68]]}, {"site": "Zn1", "mean": 2.07, "tensor": [[2.06, 0.13, 0.02], [-0.2, 2.1, -0.14], [0.02, 0.19, 2.06]]}, {"site": "Zn2", "mean": 2.07, "tensor": [[2.1, 0.16, -0.03], [-0.16, 2.05, -0.04], [-0.01, 0.05, 2.06]]}, {"site": "Te1", "mean": -2.25, "tensor": [[-2.18, 0.01, 0.04], [0.02, -2.3, 0.01], [-0.02, 0.03, -2.27]]}, {"site": "Te2", "mean": -2.23, "tensor": [[-2.25, 0.07, -0.02], [0.11, -2.2, 0], [0.02, 0, -2.25]]}, {"site": "Te3", "mean": -2.32, "tensor": [[-2.38, 0.07, -0.05], [0.09, -2.32, -0.06], [-0.04, -0.03, -2.27]]}], "infrared_active_frequencies_cm-1": [26, 27, 34, 37, 44, 49, 54, 57, 64, 67, 111, 111, 120, 122, 123, 127, 130, 134, 136, 138, 143, 164, 168, 171, 171, 173, 174, 176, 178, 179, 180, 186, 186], "permittivity_that_each_adds": [0.01, 0.09, 0.05, 0.33, 0.22, 0.23, 0.07, 0.01, 0.06, 0.0, 0.06, 0.17, 0.0, 0.12, 0.02, 0.2, 0.27, 0.18, 0.01, 0.2, 0.01, 0.1, 0.18, 0.07, 0.04, 0.03, 0.51, 0.05, 0.16, 0.33, 0.09, 0.21, 0.06], "other_optical_frequencies_cm-1": [], "highest_polar_longitudinal_frequency_cm-1": 199}, "structure": {"cell": {"a": 7.609, "b": 13.22, "c": 7.603, "beta": 109.23}, "sites": [["Hg", "4a", 0, 0.0868, 0], ["Zn", "4a", 0.0021, 0.2538, 0.5027], ["Zn", "4a", 0.0018, 0.417, 0.0013], ["Te", "4a", 0.1088, 0.418, 0.3689], ["Te", "4a", 0.1344, 0.2604, 0.871], ["Te", "4a", 0.1372, 0.0925, 0.3911]], "relaxed_in": "r²SCAN+rVV10", "starting_structure": "a calculated one from the Alexandria database"}, "ground_state": {"method": "r²SCAN+rVV10", "program": "dft", "energy_above_hull_meV_per_atom": 4, "magnetic_order": "none"}, "notes_on_the_results": {"notes": ["The least direct gap is only 0.97 eV in r²SCAN, whose gaps are usually too narrow, so the electronic permittivity and the figures that follow from it may be too large. In our tests r²SCAN's ε∞ was 7% above measurement in GaAs, but 29% in Cu₂O, whose band edge has d states.", "Of the 4.13 that the ions add to the mean permittivity, 0.51 comes from the vibration at 174 cm⁻¹ (kinetic energy 67% Zn and 33% Te) and 0.33 from that at 37 cm⁻¹ (42% Hg, 38% Te and 20% Zn). The polar vibrations' mean frequency, weighted by what each adds and taken over inverse squares, is 77 cm⁻¹. That leaves out those under 34 cm⁻¹, which together add only 0.09.", "The lowest optical vibration's kinetic energy is 63% Hg and 32% Te, and the highest one's 56% Zn and 44% Te."]}, "run_times": {"this_property": ["r²SCAN+rVV10 finite-difference Γ-point phonons with their ground state (12 atoms, 4×4×4 k-mesh): 4.0 min on 16 vCPUs (AMD EPYC).", "r²SCAN DFPT permittivity and Born charges with their ground state (12 atoms, 4×4×4 k-mesh, further k-points of its own for the field's response): 2.6 min on 16 vCPUs (AMD EPYC).", "Together these used 1.8 vCPU-hours."]}}